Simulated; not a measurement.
{"formula": "Li6CoFe(CO3)2(PO4)2", "space_group": "Pm", "property": "band gap", "method": {"name": "HSE06, without phonons or spin–orbit coupling", "program": "dft", "known_error": "In our tests on 44 magnetic insulators of 3d metals, HSE06 missed the measured gap, mostly an edge of absorption, by 0.7 eV on average, and was usually too wide."}, "notes": ["Whether the gap is direct is judged in the zone of the magnetic cell, which is twice as large as the crystal's primitive cell and folds its bands.", "Excitations within a partly filled d shell can absorb light far below this gap.", "The remaining notes are on the crystal's structure and ground state.", "r²SCAN+U can choose the wrong magnetic order, or give one to a crystal that really has none."], "structure": {"cell": {"a": 4.942, "b": 6.345, "c": 8.45, "beta": 96.78}, "sites": [["Li", "1a", 0, 0, 0], ["Li", "1b", 0.3967, 0.5, 0.2072], ["Li", "2c", 0.4693, 0.2377, 0.8309], ["Li", "2c", 0.9312, 0.2672, 0.3762], ["Co", "1a", 0.4147, 0, 0.4336], ["Fe", "1b", 0.9855, 0.5, 0.7718], ["C", "1a", 0.5307, 0, 0.1437], ["C", "1b", 0.8637, 0.5, 0.0663], ["P", "1a", 0.9333, 0, 0.6932], ["P", "1b", 0.4657, 0.5, 0.5112], ["O", "1a", 0.0384, 0, 0.5313], ["O", "1a", 0.2809, 0, 0.1689], ["O", "1a", 0.6026, 0, 0.0025], ["O", "1a", 0.618, 0, 0.6705], ["O", "1a", 0.7124, 0, 0.268], ["O", "1b", 0.1133, 0.5, 0.0407], ["O", "1b", 0.3678, 0.5, 0.6753], ["O", "1b", 0.6794, 0.5, 0.9434], ["O", "1b", 0.7814, 0.5, 0.5311], ["O", "1b", 0.7941, 0.5, 0.208], ["O", "2c", 0.0403, 0.1881, 0.7996], ["O", "2c", 0.356, 0.3117, 0.4062]], "relaxed_in": "r²SCAN+U (U = 2.3 eV on Co and 2.5 eV on Fe)", "starting_structure": "a calculated one from the Alexandria database"}, "values": {"band_gap_eV": 3.41, "gap_type": "direct", "least_direct_gap_eV": 3.41, "sizes_of_the_largest_moments_within_atomic_spheres_μB": {"Fe": 3.42, "Co": 2.6}}, "ground_state": {"method": "r²SCAN+U", "program": "dft", "energy_above_hull_meV_per_atom": 52, "band_gap_eV": 2.57, "magnetic_order": "antiferromagnetic"}, "run_times": {"this_property": ["HSE06 single point with band energies (52 atoms, 18 k-points, bands at 6 k-points, spin-polarised): 2.2 min on 32 vCPUs (Intel Xeon)."]}}